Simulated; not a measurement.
{"material": "amorphous SiO₂/largely crystalline HfO₂ with an oxide layer of 50% B and 50% V", "family": "dipole layers between amorphous silica and largely crystalline hafnia", "design": {"dopant": "B", "codopant": "V", "share": 50}, "added_cations_1e14_per_cm2": {"B": 3.63, "V": 3.63}, "method": "Learned potentials made this structure. NEP89 quenched the two films, and PET-MAD relaxed them, and then, with every mass set to 25 u, melted the middle of the stack at 5000 K, held it at 3200 K for 4.5 ps, cooled it to 1400 K in 9 ps and then to 100 K, and relaxed it. r²SCAN at 500 eV (PAW, Γ point, dipole correction) then relaxed it for up to 12 steps, towards 0.12 eV/Å. Atoms tagged 0 stayed where the potentials put them, and those tagged 2 moved as one body. The undoped stacks' and crystalline oxides' values were calculated beforehand in the DFT code, with the same PAW files. A threshold shift is the vacuum step of a blank, which is the same stack with a layer of HfO₂, less this stack's.", "check_against_measurements": "This method missed its check: for six elements, differences between mean shifts were 0.32 V off, where 0.25 was allowed and predicting no change gives 0.44. That supports a large change's direction, and not its size. The other quantities are unchecked. No measured shift was compared for B. No measured shift was compared for V.", "limits": "There is no silicon channel, gate metal or fixed charge, and the layer was put at the interface by hand. The potentials have no explicit long-range electrostatics. PET-MAD's energies favour large dipoles more than r²SCAN's do, so it probably exaggerates differences between layers. The slab's free faces can set its gap. The melt's height is fixed by an assumed volume for each oxide, which the added thickness mostly repeats.", "note": "This is one small glass. Its step scatters from glass to glass by 0.6 to 1.2 V, depending on the layer, so only the mean of many is a prediction. A state's shares are as the DFT code divides it among the atoms, and another division would give other shares.", "zero_of_the_shifts": "The blank only adds HfO₂ to HfO₂, which should shift nothing, yet its vacuum step lies 0.26 ± 0.05 V from that of the stack with no layer, for an unknown cause. So the zero of these shifts is unsure by about that much, and those from the blank were mostly more negative than the measured ones. This layer's mean shift is negative from the blank and positive from the stack with no layer, so the calculation doesn't show which way it moves a threshold.", "threshold_shift_of_all_cells_V": {"mean": -0.164, "standard_error": 0.074, "cells": 119, "mean_from_the_stack_with_no_layer": 0.111}, "r2SCAN": {"vacuum_step_hafnia_less_silica_eV": -1.062, "slab_gap_eV": 2.356, "highest_filled_state_shares": {"O": 0.95, "Si": 0.0, "Hf": 0.05, "V": 0.0, "B": 0.0}, "lowest_empty_state_shares": {"O": 0.23, "Si": 0.0, "Hf": 0.0, "V": 0.75, "B": 0.01}, "threshold_shift_V": -0.799, "largest_force_left_eV_per_angstrom": 1.009, "dopants": {"B": {"effective_coordination_number": 2.99, "oxygen_bond_angstrom": 1.364, "share_of_its_oxygens_on_Si": 0.5, "share_of_its_oxygens_on_Hf": 0.0}, "V": {"effective_coordination_number": 3.8, "oxygen_bond_angstrom": 1.716, "share_of_its_oxygens_on_Si": 0.2, "share_of_its_oxygens_on_Hf": 0.47}}, "Si_O_Si_bridges": 44, "oxygens_on_one_Si": 8, "O_O_bonds": 0}, "structure_from_the_learned_potentials": {"cell_angstrom": [10.5, 10.5, 29.0], "elements": "O O O O Si O Si O O O O O Si O O Si Si Si O Si Si O O O Si O Si O O Si O O O Si O O O O O Si Si O O Si O O O O O Si Si O O O O O O Si Si O Si O O O Si Si O O Si O O Si O Hf Hf O O O O O O O O O O O O Hf O O Hf Hf O O O Hf Hf O O Hf O Hf Hf O Hf Hf Hf Hf O O Hf O Hf O O O O O O O O O O Hf O O O O Hf Hf Hf Hf O O O O Hf O Hf O O Hf O O V O B O O O O O O V O V O B O O V O B O B O O O", "tags": "010011110010000101000110111100010010000011101100100010111111000110101101212112222211122112221222111211121121112222121111211121222112122222212111111111111111111111111111", "positions_angstrom": [[7.958, 3.794, 7.502], [6.294, 8.7, 9.868], [5.118, 6.359, 5.202], [9.864, 5.05, 5.952], [2.947, 9.546, 9.479], [0.466, 3.05, 9.378], [3.791, 3.616, 10.96], [5.483, 7.52, 12.013], [9.252, 0.925, 7.654], [0.346, 1.408, 5.521], [4.865, 2.404, 11.311], [6.62, 9.999, 7.516], [1.799, 3.466, 8.465], [5.679, 4.941, 7.291], [5.818, 0.955, 5.343], [1.323, 8.059, 11.344], [1.825, 1.175, 6.198], [5.558, 5.888, 12.223], [1.164, 7.209, 6.409], [4.845, 2.131, 5.894], [5.746, 4.946, 5.658], [6.598, 4.021, 9.552], [5.682, 10.308, 11.91], [1.703, 10.051, 6.204], [9.808, 2.474, 10.362], [4.422, 5.075, 11.351], [7.737, 4.846, 10.445], [6.164, 1.855, 13.66], [5.318, 7.782, 7.532], [0.31, 5.913, 6.983], [3.46, 8.271, 5.857], [2.519, 3.4, 11.936], [8.858, 8.914, 8.683], [5.643, 9.071, 8.465], [2.757, 8.347, 10.594], [2.117, 8.838, 8.283], [7.311, 4.863, 5.194], [4.976, 3.59, 5.142], [1.847, 2.175, 7.486], [2.095, 8.552, 6.684], [9.351, 7.403, 9.309], [7.138, 9.297, 18.178], [8.723, 1.258, 9.963], [9.296, 1.217, 6.024], [10.366, 8.97, 15.317], [3.132, 3.63, 9.429], [4.357, 10.012, 8.783], [9.771, 6.56, 8.009], [6.981, 5.247, 11.813], [6.4, 3.652, 7.975], [5.002, 7.804, 5.932], [8.697, 2.614, 5.448], [0.099, 7.567, 10.367], [8.28, 0.032, 5.475], [0.234, 10.325, 9.577], [0.895, 9.538, 11.959], [2.957, 6.294, 14.733], [9.26, 0.016, 8.969], [6.269, 8.84, 11.476], [1.621, 7.001, 12.514], [6.719, 10.214, 5.879], [3.318, 1.574, 5.62], [5.481, 2.404, 7.404], [0.243, 1.659, 11.493], [0.966, 0.314, 10.937], [8.514, 4.124, 6.006], [2.478, 0.398, 10.296], [6.064, 8.851, 5.254], [5.18, 1.27, 12.476], [8.259, 6.321, 9.914], [1.253, 4.799, 7.716], [1.586, 6.142, 13.895], [6.177, 2.392, 22.034], [0.776, 0.52, 18.54], [7.642, 2.39, 23.427], [7.522, 3.907, 19.386], [9.995, 4.247, 20.179], [0.924, 5.893, 22.037], [0.924, 9.397, 22.034], [0.927, 2.396, 22.044], [8.9, 9.406, 21.836], [3.688, 7.646, 23.793], [10.008, 0.582, 20.205], [7.133, 5.957, 18.06], [4.76, 7.686, 20.182], [6.494, 4.138, 23.856], [3.651, 9.407, 21.838], [3.334, 9.365, 19.754], [8.504, 1.378, 15.504], [3.686, 4.144, 23.804], [5.064, 7.641, 22.328], [7.646, 5.89, 23.426], [0.673, 0.946, 16.345], [1.249, 7.645, 23.846], [8.902, 2.394, 21.845], [5.058, 0.643, 22.326], [5.886, 0.428, 18.344], [4.627, 9.348, 18.199], [1.929, 2.391, 13.992], [10.308, 0.646, 22.329], [4.801, 0.586, 20.159], [5.941, 7.619, 18.442], [0.764, 7.675, 18.62], [6.499, 7.641, 23.852], [3.293, 5.852, 19.762], [8.557, 9.379, 19.673], [7.646, 9.394, 23.423], [3.561, 2.359, 19.716], [2.193, 7.634, 20.09], [1.254, 3.714, 16.442], [2.396, 5.893, 23.423], [6.174, 9.392, 22.038], [2.395, 2.394, 23.431], [8.934, 4.145, 23.8], [1.915, 6.029, 18.182], [1.242, 0.643, 23.855], [10.238, 2.422, 18.372], [5.059, 2.374, 18.299], [0.407, 6.73, 14.835], [4.706, 4.612, 16.257], [8.933, 0.642, 23.801], [9.982, 7.663, 20.182], [4.76, 4.133, 20.155], [8.517, 5.854, 19.627], [6.491, 0.643, 23.852], [9.934, 9.394, 18.223], [3.684, 0.646, 23.8], [1.246, 4.147, 23.858], [10.311, 7.646, 22.324], [8.828, 2.422, 19.779], [5.859, 4.299, 18.121], [10.31, 4.142, 22.332], [6.024, 0.798, 16.295], [8.901, 5.896, 21.84], [8.938, 7.647, 23.793], [3.654, 5.891, 21.84], [2.395, 9.398, 23.421], [3.651, 2.398, 21.846], [5.058, 4.139, 22.331], [3.354, 1.434, 15.462], [6.175, 5.889, 22.041], [0.695, 4.353, 18.341], [5.308, 7.229, 16.204], [6.84, 3.285, 16.334], [4.61, 5.996, 15.341], [1.922, 9.321, 18.22], [1.892, 3.484, 13.124], [2.244, 0.669, 19.99], [1.26, 4.597, 13.551], [2.24, 3.987, 19.64], [7.463, 7.599, 19.939], [2.426, 1.9, 17.895], [5.427, 5.626, 13.81], [9.001, 10.169, 15.177], [9.363, 7.821, 13.437], [6.833, 1.92, 15.384], [3.718, 0.986, 13.143], [10.198, 7.856, 14.546], [9.919, 5.968, 18.183], [7.831, 8.708, 11.885], [1.865, 2.116, 16.291], [8.887, 10.157, 13.418], [3.054, 1.558, 14.155], [7.775, 9.274, 15.569], [8.692, 8.89, 12.91], [8.927, 3.774, 10.792], [4.65, 5.929, 18.372], [7.556, 0.866, 19.466]]}, "structure_after_r2SCAN": {"cell_angstrom": [10.5, 10.5, 29.0], "elements": "O O O O Si O Si O O O O O Si O O Si Si Si O Si Si O O O Si O Si O O Si O O O Si O O O O O Si Si O O Si O O O O O Si Si O O O O O O Si Si O Si O O O Si Si O O Si O O Si O Hf Hf O O O O O O O O O O O O Hf O O Hf Hf O O O Hf Hf O O Hf O Hf Hf O Hf Hf Hf Hf O O Hf O Hf O O O O O O O O O O Hf O O O O Hf Hf Hf Hf O O O O Hf O Hf O O Hf O O V O B O O O O O O V O V O B O O V O B O B O O O", "tags": "010011110010000101000110111100010010000011101100100010111111000110101101212112222211122112221222111211121121112222121111211121222112122222212111111111111111111111111111", "positions_angstrom": [[7.958, 3.794, 7.502], [6.241, 8.683, 9.887], [5.118, 6.359, 5.202], [9.864, 5.05, 5.952], [2.941, 9.543, 9.485], [0.451, 3.057, 9.358], [3.732, 3.559, 10.928], [5.392, 7.429, 12.006], [9.252, 0.925, 7.654], [0.346, 1.408, 5.521], [4.701, 2.286, 11.326], [6.62, 9.999, 7.516], [1.799, 3.466, 8.465], [5.679, 4.941, 7.291], [5.818, 0.955, 5.343], [1.229, 8.091, 11.327], [1.825, 1.175, 6.198], [5.487, 5.803, 12.215], [1.164, 7.209, 6.409], [4.845, 2.131, 5.894], [5.746, 4.946, 5.658], [6.572, 4.006, 9.554], [5.331, 10.182, 11.928], [1.703, 10.051, 6.204], [9.775, 2.484, 10.325], [4.401, 4.997, 11.293], [7.7, 4.846, 10.446], [5.713, 1.664, 13.754], [5.318, 7.782, 7.532], [0.31, 5.913, 6.983], [3.46, 8.271, 5.857], [2.424, 3.413, 11.836], [8.858, 8.914, 8.683], [5.643, 9.071, 8.465], [2.692, 8.357, 10.615], [2.117, 8.838, 8.283], [7.311, 4.863, 5.194], [4.976, 3.59, 5.142], [1.847, 2.175, 7.486], [2.095, 8.552, 6.684], [9.304, 7.398, 9.291], [5.975, 8.783, 18.086], [8.698, 1.253, 9.949], [9.296, 1.217, 6.024], [9.649, 8.29, 15.636], [3.146, 3.605, 9.378], [4.357, 10.012, 8.783], [9.771, 6.56, 8.009], [6.944, 5.223, 11.823], [6.4, 3.652, 7.975], [5.002, 7.804, 5.932], [8.697, 2.614, 5.448], [0.032, 7.598, 10.337], [8.28, 0.032, 5.475], [0.232, 10.344, 9.538], [0.813, 9.571, 11.938], [2.569, 5.767, 14.404], [9.245, 0.015, 8.963], [6.098, 8.799, 11.497], [1.372, 7.003, 12.487], [6.719, 10.214, 5.879], [3.318, 1.574, 5.62], [5.481, 2.404, 7.404], [0.213, 1.675, 11.451], [0.943, 0.33, 10.905], [8.514, 4.124, 6.006], [2.463, 0.402, 10.286], [6.064, 8.851, 5.254], [4.802, 1.132, 12.499], [8.206, 6.323, 9.898], [1.253, 4.799, 7.716], [1.164, 5.895, 13.632], [4.963, 1.869, 21.932], [-0.386, 0.005, 18.512], [6.428, 1.866, 23.324], [6.356, 3.431, 19.422], [8.853, 3.727, 20.064], [-0.29, 5.369, 21.935], [-0.29, 8.874, 21.932], [-0.287, 1.872, 21.941], [7.686, 8.882, 21.734], [2.474, 7.123, 23.691], [8.805, 0.074, 20.124], [6.002, 5.456, 18.035], [3.553, 7.137, 20.069], [5.28, 3.615, 23.754], [2.437, 8.883, 21.735], [2.162, 8.844, 19.648], [7.729, 0.922, 15.729], [2.472, 3.621, 23.701], [3.85, 7.117, 22.225], [6.433, 5.366, 23.323], [-0.409, 0.279, 16.314], [0.035, 7.122, 23.744], [7.688, 1.87, 21.742], [3.844, 0.119, 22.224], [4.732, -0.08, 18.206], [3.464, 8.846, 18.098], [1.516, 2.398, 13.763], [9.094, 0.122, 22.226], [3.626, 0.073, 20.049], [4.796, 7.107, 18.366], [-0.405, 7.158, 18.459], [5.286, 7.117, 23.75], [2.135, 5.335, 19.616], [7.372, 8.881, 19.576], [6.433, 8.871, 23.32], [2.427, 1.841, 19.634], [1.007, 7.099, 19.941], [0.226, 3.036, 16.358], [1.182, 5.369, 23.32], [4.96, 8.868, 21.935], [1.181, 1.87, 23.329], [7.72, 3.621, 23.698], [0.739, 5.494, 18.054], [0.028, 0.119, 23.753], [9.096, 1.89, 18.275], [3.907, 1.876, 18.184], [0.051, 6.332, 14.718], [4.145, 4.2, 16.034], [7.72, 0.119, 23.699], [8.806, 7.146, 20.042], [3.579, 3.622, 20.064], [7.378, 5.371, 19.551], [5.277, 0.119, 23.75], [8.75, 8.936, 18.118], [2.47, 0.122, 23.697], [0.032, 3.623, 23.756], [9.098, 7.122, 22.222], [7.651, 1.917, 19.678], [4.777, 3.778, 18.081], [9.096, 3.619, 22.23], [5.113, 0.345, 16.212], [7.687, 5.372, 21.738], [7.724, 7.123, 23.691], [2.44, 5.367, 21.738], [1.181, 8.874, 23.319], [2.437, 1.874, 21.743], [3.845, 3.616, 22.229], [2.186, 0.794, 15.25], [4.961, 5.365, 21.939], [-0.474, 3.82, 18.223], [4.511, 6.874, 16.179], [6.08, 2.771, 16.617], [4.144, 5.618, 15.161], [0.751, 8.824, 18.151], [1.545, 3.405, 12.838], [1.064, 0.162, 19.943], [0.732, 4.47, 13.025], [1.085, 3.435, 19.474], [6.289, 7.111, 19.878], [1.389, 1.248, 17.806], [5.262, 5.498, 13.786], [8.444, 9.727, 15.448], [9.055, 7.583, 13.397], [6.122, 1.502, 15.532], [3.316, 0.908, 13.123], [9.731, 7.418, 14.604], [8.751, 5.426, 18.058], [7.646, 8.826, 11.946], [0.833, 1.457, 16.231], [8.752, 9.908, 13.722], [2.388, 1.361, 14.003], [7.11, 8.864, 15.542], [8.477, 8.756, 13.011], [8.901, 3.781, 10.758], [3.481, 5.388, 18.2], [6.375, 0.373, 19.352]]}, "run_times": ["melt and quench of 2 cells with the learned potential PET-MAD, 64 runs (168 atoms): 3,073 to 8,856 s each on 4 vCPUs (AMD EPYC, Intel Xeon).", "r²SCAN relaxation, 128 runs (168 atoms): 133 to 904 s each on 16 vCPUs (AMD EPYC, Intel Xeon).", "HSE06 single point, 4 runs (168 atoms): 426 to 1,150 s each on 16 vCPUs (AMD EPYC, Intel Xeon)."]}